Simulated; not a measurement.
{"formula": "BaMg3(P2O7)2", "space_group": "P2_1/c", "property": "refractive index and optical absorption", "method": {"name": "r²SCAN by independent particles, moved to HSE06's gap, without excitons, local fields, phonons or spin–orbit coupling", "program": "dft", "known_error": "In our tests on 54 crystals with direct gaps over 1.2 eV, it missed the refractive index measured below the gap by 3% on average, while Abbe numbers were about a quarter too high, and absorption near the edge was often only half the measured."}, "notes": ["The onsets share the error of HSE06's gap. In our tests on 19 crystals other than halides to which it gave over 6 eV, HSE06 missed the measured gap, mostly an edge of absorption, by 0.65 eV on average, and was usually too narrow.", "The remaining notes are on the crystal's structure and ground state.", "The gap in r²SCAN is typically 20 to 30% too narrow, by our tests."], "structure": {"cell": {"a": 7.595, "b": 7.795, "c": 9.628, "beta": 112.9}, "sites": [["Ba", "2a", 0, 0, 0], ["Mg", "2b", 0.5, 0, 0], ["Mg", "4e", 0.3173, 0.1233, 0.4734], ["P", "4e", 0.1107, 0.0511, 0.6984], ["P", "4e", 0.3968, 0.7023, 0.1955], ["O", "4e", 0.091, 0.5145, 0.814], ["O", "4e", 0.1332, 0.1686, 0.5823], ["O", "4e", 0.1882, 0.635, 0.1763], ["O", "4e", 0.2374, 0.1121, 0.8595], ["O", "4e", 0.3601, 0.6274, 0.615], ["O", "4e", 0.4764, 0.5748, 0.1145], ["O", "4e", 0.4961, 0.2069, 0.1343]], "relaxed_in": "r²SCAN", "starting_structure": "a guess, made by putting other elements into another crystal's structure, and relaxing or resizing it with learned potentials"}, "values": {"refractive_index_at_long_wavelengths": 1.62, "electronic_permittivity": 2.61, "refractive_index_at_589_nm": 1.63, "refractive_index_at_589_nm_by_polarisation": {"at 42° from a": 1.62, "along b": 1.62, "at 19° from c": 1.64}, "birefringence_at_long_wavelengths": 0.016, "birefringence_at_589_nm": 0.017, "abbe_number": 85, "onset_of_direct_absorption_at_1_per_μm_eV": 8.1, "onset_above_band_gap_eV": 0.81, "onset_of_direct_absorption_at_10_per_μm_eV": 9.0, "direct_absorption_at_589_nm_per_μm": 0, "efficiency_of_an_ideal_solar_cell_0.5_μm_thick_by_direct_absorption_percent": 0.0}, "ground_state": {"method": "r²SCAN", "program": "dft", "energy_above_hull_meV_per_atom": 0, "magnetic_order": "none"}, "notes_on_the_results": {"notes": ["Every transition is moved up by 1.16 eV, which makes the least direct gap 7.32 eV, as in HSE06. The band gap in HSE06 is 7.29 eV, and without phonons nothing is absorbed between the two.", "The transition across r²SCAN's least direct gap, at Γ, is weak: its Kane energy 2|p|²/m is 0.03 eV, as a mean over polarisations. The first transition at that point whose mean Kane energy is 1 eV or more lies 1.06 eV higher.", "Direct absorption that is under 1 per μm, but can still matter in a thick piece, begins at the least direct gap of 7.32 eV.", "Some polarisation reaches 1 per μm at 8.05 eV, and at 8.38 eV all of them do, a spread of 0.33 eV. The first polarisation lies nearly perpendicular to the ab plane and the last at 10° from a, 76° apart.", "Up to 14 eV, the mean ε₂, smoothed by 0.1 eV, has a peak of 3.7 at 11.7 eV."]}, "run_times": {"this_property": ["HSE06 single point with band energies (44 atoms, 12 k-points, bands at 7 k-points): 41 s on 16 vCPUs (AMD EPYC).", "r²SCAN single point with independent-particle optics (44 atoms, 36 k-points, 281 bands, k·p interpolation between the k-points): 55 s on 16 vCPUs (AMD EPYC).", "r²SCAN single point with independent-particle optics (44 atoms, 36 k-points, 1 k-point for the optics, 94 empty bands): 25 s on 16 vCPUs (AMD EPYC).", "Together these used 32 vCPU-minutes."]}}